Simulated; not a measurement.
{"formula": "Sr3MgPd8", "space_group": "R3m", "property": "optical response and colour of a metal", "method": {"name": "r²SCAN", "program": "dft", "known_error": "In our tests on 21 metals, its reflectance near 633 nm missed the measured one by 4 percentage points in the median, but by 19 to 28 in copper, TiN and AuAl₂, and in an earlier test by 38 in VN."}, "notes": ["The spectrum is that of independent particles, without local fields or spin–orbit coupling. The free electrons' damping isn't calculated, but taken as 0.1 eV. The transitions between bands are smeared by 0.1 eV, and their lifetimes, which would smooth peaks and dips, are left out.", "A reflectance is a flat surface's at normal incidence, and the colour is that of its mirror reflection in daylight. They and ε are means over polarisations. The film is free-standing and has that mean ε, and the sunlight is AM1.5G. The sphere is far smaller than the wavelength, and a value for a range is a mean over photon energy.", "The lowest plasmon is taken as the first energy at which ε₁ rises through zero with an ε₂ under 2, or under 5 if that zero is sharp. The strongest peak of energy loss can lie far higher. Over 8 eV ε₁ often grazes zero, so the plasmon can be many eV wide, and another zero could have counted. Its energy hasn't been tested against measurement."], "values": {"unscreened_plasma_energy_of_free_electrons_eV": 3.28, "least_unscreened_plasma_energy_over_polarisations_eV": 3.2, "polarisation_of_plasmon_and_onset": "none, as they are those of the mean ε", "lowest_plasmon_eV": 8.52, "interband_onset_eV": null, "reflectance_percent": {"450 nm": 50, "550 nm": 54, "633 nm": 59, "650 nm": 60}, "permittivity_at_633_nm": {"ε1": -6.1, "ε2": 17}, "interband_ε2": {"0.5 eV": 58, "0.75 eV": 37, "1 eV": 30, "1.25 eV": 28, "1.5 eV": 29, "2 eV": 16, "3 eV": 9.5, "5 eV": 5.5}, "plasmonic_quality_−ε1/ε2_at_633_nm": 0.37, "colour_CIELAB": {"L*": 79, "a*": 2, "b*": 5, "C*": 5}, "sunlight_absorbed_by_an_opaque_piece_percent": 42, "daylight_through_a_10_nm_film_percent": 31, "width_of_hyperbolic_range_eV": 0.0, "absorption_of_a_small_sphere_in_water_um2_per_um3": {"400 to 700 nm": 22, "700 to 1350 nm": 5.1}, "mean_interband_ε2_from_800_to_2500_nm": 33}, "structure": {"cell": {"a": 5.485, "c": 26.847}, "sites": [["Sr", "3a", 0, 0, 0], ["Sr", "3a", 0, 0, 0.1269], ["Sr", "3a", 0, 0, 0.5068], ["Mg", "3a", 0, 0, 0.6309], ["Pd", "3a", 0, 0, 0.3144], ["Pd", "3a", 0, 0, 0.815], ["Pd", "9b", 0.166, 0.834, 0.9003], ["Pd", "9b", 0.1682, 0.8318, 0.396]], "relaxed_in": "r²SCAN", "starting_structure": "a calculated one from the Alexandria database"}, "ground_state": {"method": "r²SCAN", "program": "dft", "energy_above_hull_meV_per_atom": 59, "magnetic_order": "none"}, "notes_on_the_results": {"notes": ["The free electrons' plasma energy is 3.28 eV (3.3 across c and 3.2 along c). The mean ε₁ first rises through zero at 1.08 eV, but with an ε₂ of 29 that is too damped to count as a plasmon. The lowest zero that is sharp, or has little loss, is the plasmon at 8.52 eV.", "The mean ε₂ of the transitions between bands is already over 1 at 0.3 eV, the lowest energy that is looked at, so no onset is given. A clear window, in which it stays under 1 just above the plasmon, is looked for only where the plasmon lies under 5 eV.", "At 633 nm, depending on the polarisation, it reflects 58% across c and 62% along c, a contrast of 4 points.", "The absorption of a small sphere of it in water has no strong, clear peak between 0.5 and 5 eV, but rises to 80 μm² per μm³ by 5 eV. The sphere's plasmon needs ε₁ near −3.5 and a small ε₂.", "From 0.97 eV to 1.16 eV, ε₁ is negative for one polarisation and positive for another, and that is the widest of several such stretches. But to count as hyperbolic it has to be larger in size than ε₂ in both, and no such range is 0.05 eV wide. Within that stretch it comes nearest at 1.11 eV, where ε is 1.8 + 30i across c and −1.8 + 26i along c."]}, "run_times": {"this_property": ["r²SCAN single point with independent-particle optics (12 atoms, 256 k-points, 216 bands, k·p interpolation between the k-points): 3.4 min on 4 vCPUs (Intel Xeon)."]}}